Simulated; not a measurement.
{"formula": "C8H4F3N", "space_group": "P2_1/c", "property": "point defect", "of": {"defect": "N vacancy"}, "method": {"name": "HSE06 supercell at one k-point, with the atoms held where r²SCAN+rVV10 left them after a search in PBEsol, and corrected for its size", "program": "VASP 6.6.1, with our DFT code for the band gap and the permittivities, and pydefect 0.10.1 for the correction", "known_error": "Seven anion vacancies' levels were 0.5 eV from measured ones on average."}, "notes": ["Charges from +3 to −1 were calculated, in a supercell of 128 atoms whose images lie 9.9 Å apart. There, at one mean-value k-point, away from Γ, VASP relaxed nine defect structures with PBEsol, and then, with r²SCAN+rVV10, the best at each charge that the defect held. A relaxation stops, often at its first step in the second functional, once it is predicted to gain under 4 meV more in the first or 8 meV in the second, and that gain is counted. One that runs out of steps may have up to 50 meV left. The size correction (after Kumagai and Oba) uses a static permittivity of 2.7 to 3.2 by axis.", "Only the nearest neighbours are listed, so longer bonds may be left out.", "The remaining notes are on the crystal's structure and ground state.", "In a crystal of molecules, the gap in r²SCAN+rVV10 was typically 35 to 45% narrower than by G₀W₀ in our tests."], "caution": "Some of these results are doubtful; see the notes after them.", "structure": {"cell": {"a": 7.926, "b": 5.893, "c": 15.403, "beta": 109.05}, "sites": [["C", "4e", 0.1589, 0.2392, 0.071], ["C", "4e", 0.1654, 0.1869, 0.4162], ["C", "4e", 0.2034, 0.1166, 0.5075], ["C", "4e", 0.2115, 0.0487, 0.3549], ["C", "4e", 0.2838, 0.5937, 0.037], ["C", "4e", 0.2931, 0.6593, 0.8847], ["C", "4e", 0.3274, 0.7315, 0.9747], ["C", "4e", 0.3415, 0.6936, 0.317], ["H", "4e", 0.0982, 0.1528, 0.894], ["H", "4e", 0.1837, 0.1012, 0.2842], ["H", "4e", 0.3106, 0.6482, 0.1074], ["H", "4e", 0.3877, 0.6049, 0.4966], ["N", "4e", 0.1241, 0.1209, 0.1226], ["F", "4e", 0.1957, 0.6113, 0.2517], ["F", "4e", 0.4359, 0.6915, 0.7728], ["F", "4e", 0.4404, 0.5131, 0.3572]], "relaxed_in": "r²SCAN+rVV10", "starting_structure": "a measured one from the Crystallography Open Database"}, "values": {"host_band_gap_eV": 4.77, "stable_charges": [1, 0, -1], "transition_levels": [{"charges": "+1/0", "above_valence_band_eV": 1.03, "below_conduction_band_eV": 3.74}, {"charges": "0/-1", "above_valence_band_eV": 4.57, "below_conduction_band_eV": 0.2}]}, "ground_state": {"method": "r²SCAN+rVV10", "program": "our DFT code", "energy_above_hull_meV_per_atom": 314, "magnetic_order": "none"}, "notes_on_the_results": {"notes": ["VASP then ran HSE06 on three of the defect's structures and on the perfect cell, with the atoms held. Those are the states that were stable in r²SCAN or might become so, and the hybrid hasn't tested any other charge. The valence-band top is the perfect cell's highest level, moved by r²SCAN's step from its k-point to the true top, and the gap of 4.8 eV is HSE06's by our DFT code.", "As the Fermi level rises through the gap, the defect's charge goes from +1 to 0, then −1. (+1/0) lies 1.03 eV above the valence-band top and 3.74 eV below the conduction-band bottom. (0/−1) lies 4.57 eV above the valence-band top and 0.20 eV below the conduction-band bottom.", "Counting from the valence-band top, the study from r²SCAN+rVV10's energies, in the same gap, has (+1/0) at 0.96 eV; (0/−1) at 4.43 eV.", "At a charge of +1, one C atom nearby moves 2.0 Å away from the site, and then has 4 C at 1.45 to 1.60 Å. At a charge of 0, with one unpaired electron and 62% of the atoms' spin on two C, one C atom nearby moves 2.0 Å away from the site, and then has 4 C at 1.46 to 1.54 Å. At a charge of −1, one C atom nearby moves 1.9 Å away from the site, and then has 4 C at 1.46 to 1.56 Å.", "At a charge of +1, HSE06 leaves a force of 1.2 eV/Å, net of any in the perfect cell, on an atom, so that state might gain up to some tenths of an eV by relaxing.", "In the study in r²SCAN, the last electron at a charge of −1 is bound hardly more deeply, if at all, than one that traps itself in the perfect crystal, which gains 0.37 eV with its self-interaction avoided. So it may belong or pass to the host, and that charge may not be stable. HSE06 often makes so wide a gap too narrow, by a few tenths of an eV or, in the widest, by over 2 eV, so levels may lie further from one edge or both than is given, and one just inside the true gap may be missed.", "The remaining notes are on the crystal's structure and ground state.", "Its volume ends 7% smaller than in the measured structure from which it began. The calculation leaves out thermal and zero-point expansion."]}, "run_times": {"this_property": ["Our DFT code, r²SCAN single point, 2 runs (64 atoms): 9 s (18 k-points) and 19 s (60 k-points) on 16 vCPUs (AMD EPYC).", "Our DFT code, r²SCAN single point with band energies, 4 runs (64 atoms): from 13 s (32 k-points, bands at 4 k-points) to 37 s (18 k-points, bands at 89 k-points) on 16 vCPUs (AMD EPYC), summing to 1.7 min.", "Our DFT code, HSE06 single point with band energies (64 atoms, 8 k-points, bands at 2 k-points): 3.9 min on 16 vCPUs (AMD EPYC).", "Our DFT code, r²SCAN DFPT Γ-point phonons, permittivity and Born charges with their ground state (64 atoms, 18 k-points, further k-points of its own for the field's response): 2.9 min on 16 vCPUs (AMD EPYC).", "pydefect, finite-size charge corrections, 12 runs: 2 to 4 s each on 4 vCPUs (AMD EPYC), summing to 30 s.", "Its runs, timed or not, include those on the perfect crystal, and the semilocal search for the defect's structures."]}}